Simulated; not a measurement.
{"formula": "AgCuF3", "space_group": "P4/mbm", "property": "magnetic ground state among collinear orders", "method": {"name": "r²SCAN", "program": "dft", "known_error": "On oxides and halides that come out as metals without a U in our tests, it told rightly whether a magnet has a net moment or is an antiferromagnet in 25 of 44, and gave moments to 32 of 38 that have no magnetic order. Its competing phases and elements may have used any of our builds. Put on one zero, their energies agreed within 0.13 meV per atom in nine of ten, but about one magnetic run in fifty ended in another state."}, "notes": ["The moments are spins alone, and a site's is that within a sphere whose radius is about 0.4 of its atom's shortest bond.", "A label such as F1 counts that element's sites, in the structure's order.", "Without a U, r²SCAN can turn an insulating oxide or halide with moments into a metal.", "r²SCAN can give a metal moments that are too large, or that the real one lacks, and can choose the wrong order."], "caution": "Some of these results are doubtful; see the notes after them.", "values": {"magnetic_order": "ferromagnetic", "kind_of_order_is_decided_in_this_method": true, "net_moment_μB_per_formula_unit": 1.0, "magnetisation_T": 0.19, "site_moments_μB": {"Cu": 0.77, "F1": 0.08, "F2": 0.08}, "spin_polarisation_at_fermi_level_percent": -100, "whole_band_gap_of_the_insulating_spin_eV": 1.85, "list_of_orders": [{"order": "parallel spins", "energy_meV_per_magnetic_atom": 0}, {"order": "spins opposed in 1/4 of the Cu–Cu pairs at 3.88 Å and none at 4.02 Å", "energy_meV_per_magnetic_atom": 16.5}, {"order": "spins opposed in half of the Cu–Cu pairs at 3.88 Å and none at 4.02 Å", "energy_meV_per_magnetic_atom": 35}, {"order": "spins opposed in none of the Cu–Cu pairs at 3.88 Å and all at 4.02 Å", "energy_meV_per_magnetic_atom": 50}, {"order": "spins opposed in all of the Cu–Cu pairs at 3.88 Å and all at 4.02 Å (0.6 μB on Cu)", "energy_meV_per_magnetic_atom": 144}]}, "structure": {"cell": {"a": 5.5, "c": 4.004}, "sites": [["Ag", "2c", 0, 0.5, 0.5], ["Cu", "2a", 0, 0, 0], ["F", "2b", 0, 0, 0.5], ["F", "4g", 0.192, 0.692, 0]], "relaxed_in": "r²SCAN", "starting_structure": "a calculated one from the Alexandria database"}, "ground_state": {"method": "r²SCAN", "program": "dft", "energy_above_hull_meV_per_atom": 26}, "notes_on_the_results": {"notes": ["By their coarse meshes of k-points, the list's energies can be several meV off.", "The polarisation is averaged over about 0.1 eV, and is negative since it favours the minority spin.", "The crystal lies 26 meV per atom above another structure of this formula, one from the Materials Project in space group P-1.", "The pairs that F bridges at over 140° are Cu–F–Cu at 3.89 Å (154°) and 4.00 Å (180°).", "This is the lowest state found from 11 collinear starts. The list's distances and energies, per Cu, are from rougher runs with fewer k-points, on the structure relaxed from parallel spins. With the two compared states relaxed and with the full k-points, the best other state of short period (spins opposed in half of the pairs at 3.88 Å and none at 4.02 Å) lies 21 meV per Cu higher. An order that turns over less often, as with two layers up and two down, or unevenly, as with one spin in four, lies closer to parallel spins, at +13.8 meV per Cu with the full k-points, but isn't counted as the best other state. The list leaves out further states, from +102 up.", "The best other state, which lay at +35 meV per Cu in the rougher runs, has relaxed into a structure that differs from the ground state's by a strain of up to 2.9%. A start with parallel spins that is relaxed from there reaches no clearly lower form.", "The Cu ions lie on a symmetry axis and, by a rough count from the net moment, may have their d level partly filled, and no run started from a Jahn–Teller distortion that alternates from ion to ion. So r²SCAN could have missed a gap that needs such a distortion, or an order of the orbitals or charges.", "It is a half-metal, with its gap in the majority spin."]}}